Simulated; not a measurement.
{"step": "Zn(C2H5)Cl* → ZnCl* + C2H5*", "face": "Co(0001)", "about": "Part of a network of reactions for the thermal atomic layer deposition of Co on itself. The slab was cut from the crystal at rev-vdW-DF2's lattice (a = 2.478, c = 4.003 Å), and is 6.0 Å thick, with its lowest 50% of atoms held. It's a magnet in rev-vdW-DF2, with up to 1.7 μB on an atom, and the learned potentials that proposed its structures take no spin. In rev-vdW-DF2's tests of this slab with Cl, CO and an adatom, a finer k-mesh than the energies' moved an energy of adsorption by up to 0.02 eV (1.2%), a wider cell (where the site was the same) by 0.01 eV (0.7%), and more held layers by 0.02 eV (0.9%), where the percentages are of those energies' mean size. r²SCAN+rVV10 makes the clean slab a stronger magnet than rev-vdW-DF2 does (1.80 μB an atom against 1.67), and can stand apart on it: counted from CH₄ and H₂, it puts a C atom 0.67 eV higher, against at most 0.13 on the pure metals without spin.", "method": "Plane-wave PAW DFT in our DFT code. rev-vdW-DF2 made the structures and vibrations, from starts that learned potentials proposed, and r²SCAN+rVV10, optB88-vdW and RPBE are single points on those structures. optB88-vdW is close kin to rev-vdW-DF2, so their agreement shows little, and RPBE has no dispersion, so it binds large fragments too weakly. A star marks what is adsorbed. Each fragment is alone in its cell on a clean face, where a film that grows is crowded and rough. Energies are electronic, with no zero-point energy unless they say so. The slab is Co64, with its lowest 32 atoms held, in a cell of 0.85 nm² by 22.5 Å, with a dipole correction. Its k-mesh is 2×2 shifted for structures and 3×3 shifted for energies, which are extrapolated from a Gaussian smearing of 0.2 eV. Each energy had a search for lower electronic states. rev-vdW-DF2's also tested for a magnet, and the other methods have spin only where it found one. Wavenumbers are with the slab held still, so by the reduced mass the stretch of a bond to one of its atoms is too low, by up to about half where that atom is much the lighter. Reactants and products are each at their lowest found, and apart, from runs that aren't among those timed here. Free molecules and solids were relaxed in rev-vdW-DF2 too, in cells and meshes of their own, and each method has one cutoff for them and the slab. Atoms count as bonded within 1.22 times the sum of their covalent radii plus 0.1 Å, and hollows of different stacking aren't told apart.", "search": "The learned potential PET-MAD began 36 scans and 80 guesses with the bonds half made, and refined the lowest. Another learned potential climbed from 32 copies of the lowest tops. DFT tried 2 of the lowest paths, and a lower one may exist. Moves between sites and conformers are taken to be faster than the step. One calculator jumped between all these structures, which is the likely cause of any warning on its trajectory's energy.", "known_errors": ["Against 15 barriers of small molecules on Ru, Rh, Ir and NiAl, derived from measurements (three are those of functionals that match molecular beams, one of them RPBE), the mean absolute error was 0.41 eV (46% of the mean size) in rev-vdW-DF2, 0.50 (55%) in r²SCAN+rVV10, 0.35 (39%) in optB88-vdW and 0.16 (18%) in RPBE. On average rev-vdW-DF2 put the 7 from the gas 0.56 eV (77%) too low, the 5 splittings on the surface 0.29 eV (31%) too low and the 3 recombinations 0.28 eV (22%) too high. In rev-vdW-DF2, 29 differences between them of over 0.2 eV (0.87 on average) were 58% off, and 86% had the right sign. So rev-vdW-DF2 missed our pass mark (0.2 eV and 25%, with differences under 50% off and 85% right in sign). RPBE met it. Trends between faces are barely tested. No measured case had a halogen, a precursor or a large ligand, or was on Mo or a silicide.", "In all 26 whole reactions that were checked against tabulated enthalpies (of metal halides, carbonyls and RuO₄), all four methods put the way from the gaseous precursor to the film too far uphill, by a mean 1.6 to 1.9 eV a molecule (47% to 57% of the mean size). Their spread doesn't show this error, and how it's shared among the steps is unknown.", "A random 162 steps were searched again on PET-MAD alone, about three times as hard and from another seed. In rev-vdW-DF2 its top was over 0.1 eV lower (about 14% of a typical barrier) in 24, and that much higher in 11. Only 10 of the lower ones were converged saddles that lead to the products, and those were at most 0.5 eV lower.", "As a test of the program alone, VASP made r²SCAN+rVV10 single points on the same structures for 1099 steps of smaller fragments without spin. Its barriers differed from our DFT code's by a mean 0.004 eV (0.6% of their mean size), and by at most 0.03."], "outcome": "On the lowest proposed path DFT couldn't converge this step's saddle, so the barrier is only an estimate, which may be too high or too low. The top is no stationary point: DFT relaxed it with its reacting coordinates held where PET-MAD's path was highest, and with springs on any other bond within the adsorbate that was about to part. Its distances from the slab were held too, as a first relaxation slid away from that point or was otherwise unsound. ", "in_rev-vdW-DF2": {"apart": {"ZnCl*": "Zn to 3 Co", "C2H5*": "C to 3 Co; C to 1 Co"}, "at_the_top": {"bonds_to_the_slab_Å": {"Zn1–Co(s)": [2.4, 2.44, 2.5], "Cl9–Co(s)": [2.28]}, "own_bonds_Å": {"Zn1–C2": 2.16, "C2–H3": 1.1, "C2–H4": 1.12, "C2–C5": 1.52, "C5–H6": 1.1, "C5–H7": 1.1, "C5–H8": 1.1, "Zn1–Cl9": 2.31}, "bader_charge_e": -0.2, "bader_charges_e": {"Zn1": 0.6, "C2": -0.31, "H3": 0.02, "H4": -0.01, "C5": 0.03, "H6": -0.0, "H7": -0.01, "H8": 0.01, "Cl9": -0.54}, "work_function_eV": {"clean": 5.21, "with_it": 4.63}, "d_band_centre_of_the_bonded_atoms_when_clean_eV": -1.39, "moment_of_the_cell_μB": {"clean": 106.89, "with_it": 106.23}, "largest_move_of_a_slab_atom_Å": 0.23, "wavenumbers_cm-1": "11 44 72 81 93 124 140 172 195 216 252 318 498 862 924 991 1100 1165 1336 1359 1424 1429 2644 2900 2943 2968 2990", "structure_Å": "Zn1 0.00 0.00 1.93; C2 1.69 -1.15 2.64; H3 2.11 -0.38 3.30; H4 2.53 -1.37 1.92; C5 1.23 -2.41 3.35; H6 0.52 -2.18 4.16; H7 0.72 -3.11 2.66; H8 2.08 -2.95 3.79; Cl9 -1.98 1.07 2.43; Co(s) -0.93 -1.02 -0.08; Co(s) 1.55 -0.96 0.23; Co(s) 0.37 1.24 -0.09; Co(s) -2.12 1.17 0.16"}}, "notes": ["Zn(C2H5)Cl* has no energy, as it relaxed to Zn(C2H5)* + Cl*.", "No barrier was sought between the gas and its adsorbed state."], "run_times": ["a search for a fragment's poses with the learned potential PET-MAD (73 atoms): 607 s on 16 vCPUs (AMD EPYC).", "a search for a step's saddles with the learned potential PET-MAD (73 atoms): 2,742 s on 16 vCPUs (AMD EPYC).", "rev-vdW-DF2 search for a saddle and its ends in our DFT code, with the learned potential PET-MAD choosing the steps (73 atoms): 2,966 s on 16 vCPUs (AMD EPYC).", "rev-vdW-DF2 relaxation of a slab in our DFT code (64 atoms): 82 s on 16 vCPUs (Intel Xeon).", "rev-vdW-DF2 single point on a slab in our DFT code, with a search for lower electronic states, 3 runs (64 to 73 atoms): 138 to 294 s each on 16 vCPUs (AMD EPYC, Intel Xeon).", "r²SCAN+rVV10 single point on a slab in our DFT code, with a search for lower electronic states, 2 runs (64 to 73 atoms): 241 to 646 s each on 16 vCPUs (AMD EPYC, Intel Xeon).", "optB88-vdW single point on a slab in our DFT code, with a search for lower electronic states, 2 runs (64 to 73 atoms): 164 to 277 s each on 16 vCPUs (AMD EPYC, Intel Xeon).", "RPBE single point on a slab in our DFT code, with a search for lower electronic states, 2 runs (64 to 73 atoms): 124 to 389 s each on 16 vCPUs (AMD EPYC, Intel Xeon).", "searches for saddles and their ends with a learned potential, and not DFT (73 atoms): 41 s on one shared H100.", "rev-vdW-DF2 relaxation of a held top in our DFT code, with the learned potential PET-MAD choosing the steps (73 atoms): 176 s on 16 vCPUs (Intel Xeon).", "rev-vdW-DF2 force constants of an adsorbate by finite differences in our DFT code, 2 runs (73 atoms): 723 to 938 s each on 16 vCPUs (AMD EPYC, Intel Xeon)."]}